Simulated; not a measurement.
{"formula": "LiMgAs", "space_group": "F-43m", "property": "Seebeck coefficient against doping and temperature", "of": {"carriers": "electrons"}, "method": {"name": "Boltzmann equation at a constant relaxation time, on r²SCAN's bands with spin–orbit coupling", "program": "The DFT code and BoltzTraP2 26.3.1", "known_error": "In our only tests with gaps over 1 eV in r²SCAN, on three oxides and TiCoSb, whose gaps reach 2.2 eV, it fell short of all 14 measured coefficients, typically by a third."}, "notes": ["BoltzTraP2 interpolated the bands from 122 k-points that symmetry leaves distinct, and misses further points near the edges by about 1 meV.", "Each mass is that of one parabolic band with as many electrons and the same conductivity or Seebeck coefficient.", "While one sign of carrier conducts, the coefficient depends on how the relaxation time changes with energy, and not on its length. The second set of values has scattering in proportion to the density of states, which in doped crystals missed measurements by more, nearly always falling short, and sometimes had the wrong sign.", "The highest power factor is sought among the dopings of 10¹⁷ to 10²¹ per cm³ that give the coefficient the carriers' own sign, and leave the Fermi level within 0.5 eV of the gap.", "Doping only moves the Fermi level in the static crystal's bands, which is crude at 10²¹ per cm³. Phonon drag and polarons are left out, and whether the crystal can be so doped or so heated isn't calculated.", "The remaining notes are on the crystal's structure and ground state.", "The gap in r²SCAN is typically 20 to 30% too narrow, by our tests."], "caution": "Some of these results are doubtful; see the notes after them.", "structure": {"cell": {"a": 6.164}, "sites": [["Li", "4a", 0, 0, 0], ["Mg", "4b", 0.5, 0.5, 0.5], ["As", "4c", 0.25, 0.25, 0.25]], "relaxed_in": "r²SCAN", "starting_structure": "a calculated one from the Materials Project"}, "values": {"net_doping_per_cm3": [1e+18, 1e+19, 1e+20, 1e+21], "seebeck_coefficient_microvolt_per_K": {"300 K": [-442, -249, -89, -22], "600 K": [-532, -336, -154, -44], "900 K": [-586, -389, -200, -65]}, "seebeck_coefficient_with_scattering_by_density_of_states_microvolt_per_K": {"300 K": [-392, -204, -60, -10], "600 K": [-483, -288, -114, -19], "900 K": [-536, -339, -154, -31]}, "conductivity_over_relaxation_time_1e18_per_ohm_m_s": {"300 K": [0.09, 0.9, 8.7, 73], "600 K": [0.087, 0.87, 8.5, 73], "900 K": [0.085, 0.85, 8.3, 72]}, "undoped_seebeck_coefficient_microvolt_per_K": {"900 K": -437}, "undoped_seebeck_coefficient_with_scattering_by_density_of_states_microvolt_per_K": {"900 K": -828}, "undoped_conductivity_over_relaxation_time_1e18_per_ohm_m_s": {"900 K": 0.00032}, "undoped_carriers_of_each_sign_per_cm3": {"900 K": 2700000000000000.0}, "fermi_level_above_the_conduction_band_bottom_eV": {"300 K": [-0.07, 0.0, 0.11, 0.49], "600 K": [-0.19, -0.07, 0.09, 0.48], "900 K": [-0.33, -0.15, 0.05, 0.47]}, "conductivity_mass_in_electron_masses": {"300 K": [0.31, 0.31, 0.32, 0.38], "600 K": [0.32, 0.32, 0.33, 0.39], "900 K": [0.33, 0.33, 0.34, 0.39]}, "seebeck_mass_in_electron_masses": {"300 K": [0.67, 0.67, 0.68, 0.72], "600 K": [0.68, 0.68, 0.68, 0.73], "900 K": [0.69, 0.69, 0.69, 0.74]}, "highest_power_factor_over_relaxation_time_1e10_W_per_m_K2_s": {"300 K": 7.4, "600 K": 20, "900 K": 37}, "doping_at_that_power_factor_per_cm3": {"300 K": 5e+19, "600 K": 1e+20, "900 K": 3e+20}, "seebeck_coefficient_at_that_power_factor_microvolt_per_K": {"300 K": -129, "600 K": -134, "900 K": -135}, "gap_of_these_bands_eV": 1.68}, "ground_state": {"method": "r²SCAN", "program": "dft", "energy_above_hull_meV_per_atom": 0, "magnetic_order": "none"}, "notes_on_the_results": {"notes": ["The bands have a gap of 1.68 eV, against a gap of 1.77 eV without spin–orbit coupling.", "Within 0.3 eV of their bottom, the conduction bands have minima at X (3 valleys). Valleys with a barrier of under 15 meV between them count as one.", "The undoped values hang on the gap, and the coefficient above all on the assumption that electrons and holes have the same relaxation time. At 900 K they hold only for a perfect crystal, since a real one's defects can outnumber so few carriers. At 900 K the coefficient can be tens of μV/K off, since the sums count no state over 18 kT from the Fermi level. At 300 and 600 K the gap is too wide for the sums to give them."]}, "run_times": {"this_property": ["r²SCAN+SOC single point with band energies, 3 runs (3 atoms, 6×6×6 k-mesh): from 3 s (bands at 45 k-points) to 8 s (bands at 78 k-points) on 4 vCPUs, summing to 15 s.", "BoltzTraP2, band interpolation and Boltzmann transport (3 atoms, 8 bands, 122 irreducible k-points): 8 s on 4 vCPUs (AMD EPYC).", "BoltzTraP2, band interpolation and search for valleys (3 atoms, 8 bands, 122 irreducible k-points): 5 s on 4 vCPUs (Intel Xeon).", "Together these used 1.9 vCPU-minutes."]}}